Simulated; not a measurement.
{"formula": "CsGeBr3", "space_group": "R3m", "property": "Seebeck coefficient against doping and temperature", "of": {"carriers": "holes"}, "method": {"name": "Boltzmann equation at a constant relaxation time, on HSE06's bands with spin–orbit coupling, as our own script fitted them to its levels and r²SCAN's", "program": "The DFT code and BoltzTraP2 26.3.1", "known_error": "In our only tests with gaps over 1 eV in r²SCAN, on three oxides and TiCoSb, whose gaps reach 2.2 eV, it fell short of all 14 measured coefficients, typically by a third."}, "notes": ["BoltzTraP2 interpolated the bands from 230 k-points that symmetry leaves distinct, and misses further points near the edges by about 1 meV.", "Each mass is that of one parabolic band with as many holes and the same conductivity or Seebeck coefficient.", "The values without an axis are for grains of all orientations side by side.", "While one sign of carrier conducts, the coefficient depends on how the relaxation time changes with energy, and not on its length. The second set of values has scattering in proportion to the density of states, which in doped crystals missed measurements by more, nearly always falling short, and sometimes had the wrong sign.", "The highest power factor is sought among the dopings of 10¹⁷ to 10²¹ per cm³ that give the coefficient the carriers' own sign, and leave the Fermi level within 0.5 eV of the gap.", "Doping only moves the Fermi level in the static crystal's bands, which is crude at 10²¹ per cm³. Phonon drag and polarons are left out, and whether the crystal can be so doped or so heated isn't calculated.", "The remaining notes are on the crystal's structure and ground state.", "The gap of a halide in r²SCAN+rVV10 is typically 25 to 35% too narrow, by our tests."], "caution": "Some of these results are doubtful; see the notes after them.", "structure": {"cell": {"a": 7.827, "c": 9.849}, "sites": [["Cs", "3a", 0, 0, 0], ["Ge", "3a", 0, 0, 0.4767], ["Br", "9b", 0.1606, 0.8394, 0.3423]], "relaxed_in": "r²SCAN+rVV10", "starting_structure": "a calculated one from the Materials Project"}, "values": {"net_doping_per_cm3": [1e+18, 1e+19, 1e+20, 1e+21], "seebeck_coefficient_microvolt_per_K": {"300 K": [248, 91, 27, null], "600 K": [339, 160, 54, null], "900 K": [398, 212, 82, null]}, "seebeck_coefficient_with_scattering_by_density_of_states_microvolt_per_K": {"300 K": [199, 53, 4, null], "600 K": [281, 105, 10, null], "900 K": [332, 146, 20, null]}, "seebeck_coefficient_by_axis_microvolt_per_K": {"a": {"300 K": [249, 91, 27, null], "600 K": [340, 160, 55, null], "900 K": [400, 212, 83, null]}, "c": {"300 K": [246, 90, 27, null], "600 K": [338, 158, 54, null], "900 K": [397, 210, 82, null]}}, "conductivity_over_relaxation_time_1e18_per_ohm_m_s": {"300 K": [0.18, 1.7, 11, null], "600 K": [0.17, 1.6, 11, null], "900 K": [0.15, 1.4, 11, null]}, "conductivity_over_relaxation_time_by_axis_1e18_per_ohm_m_s": {"a": {"300 K": [0.17, 1.6, 11, null], "600 K": [0.16, 1.5, 11, null], "900 K": [0.14, 1.4, 10, null]}, "c": {"300 K": [0.2, 1.8, 12, null], "600 K": [0.18, 1.7, 12, null], "900 K": [0.16, 1.6, 11, null]}}, "undoped_seebeck_coefficient_microvolt_per_K": {"900 K": 259}, "undoped_seebeck_coefficient_with_scattering_by_density_of_states_microvolt_per_K": {"900 K": 724}, "undoped_seebeck_coefficient_by_axis_microvolt_per_K": {"a": {"900 K": 248}, "c": {"900 K": 278}}, "undoped_conductivity_over_relaxation_time_1e18_per_ohm_m_s": {"900 K": 0.0003}, "undoped_conductivity_over_relaxation_time_by_axis_1e18_per_ohm_m_s": {"a": {"900 K": 0.00029}, "c": {"900 K": 0.00032}}, "undoped_carriers_of_each_sign_per_cm3": {"900 K": 1300000000000000.0}, "fermi_level_below_the_valence_band_top_eV": {"300 K": [0.0, 0.1, 0.4, null], "600 K": [-0.07, 0.08, 0.39, null], "900 K": [-0.17, 0.04, 0.37, null]}, "conductivity_mass_in_electron_masses": {"300 K": [0.16, 0.17, 0.25, null], "600 K": [0.17, 0.18, 0.26, null], "900 K": [0.19, 0.2, 0.27, null]}, "seebeck_mass_in_electron_masses": {"300 K": [0.14, 0.15, 0.19, null], "600 K": [0.15, 0.16, 0.2, null], "900 K": [0.16, 0.16, 0.21, null]}, "highest_power_factor_over_relaxation_time_1e10_W_per_m_K2_s": {"300 K": 1.5, "600 K": 4.0, "900 K": 7.5}, "doping_at_that_power_factor_per_cm3": {"300 K": 5e+18, "600 K": 2e+19, "900 K": 4e+19}, "seebeck_coefficient_at_that_power_factor_microvolt_per_K": {"300 K": 134, "600 K": 133, "900 K": 126}, "gap_of_these_bands_eV": 1.47}, "ground_state": {"method": "r²SCAN+rVV10", "program": "dft", "energy_above_hull_meV_per_atom": 0, "magnetic_order": "none"}, "notes_on_the_results": {"notes": ["The bands are r²SCAN's, corrected by a fit to HSE06's own levels at 57 k-points. Near the edges the fit misses a point that is left out of it by about 1 meV, on average.", "The bands have a gap of 1.47 eV, against a gap of 1.17 eV in r²SCAN with spin–orbit coupling.", "Within 0.3 eV of their top, the valence bands have maxima at the zone-boundary point k = (0, 0, 1.5) (one valley). Here k is in the reciprocal axes of the conventional cell. Valleys with a barrier of under 15 meV between them count as one.", "The undoped values hang on the gap, and the coefficient above all on the assumption that electrons and holes have the same relaxation time. At 900 K they hold only for a perfect crystal, since a real one's defects can outnumber so few carriers. At 300 and 600 K the gap is too wide for the sums to give them.", "A null Seebeck coefficient at one doping is where the Fermi level would lie over 0.5 eV beyond the gap, which wasn't calculated."]}, "run_times": {"this_property": ["r²SCAN single point, 2 runs (5 atoms): 3 s (54 k-points) and 6 s (256 k-points) on 4 vCPUs (AMD EPYC).", "r²SCAN single point with band energies, 2 runs (5 atoms, 54 k-points): 7 s (bands at 17 k-points) and 12 s (bands at 69 k-points) on 4 vCPUs (AMD EPYC).", "r²SCAN+SOC single point with band energies, 3 runs (5 atoms, 54 k-points): from 11 s (bands at 12 k-points) to 32 s (bands at 19 k-points) on 4 vCPUs, summing to 61 s.", "r²SCAN+SOC single point with band energies, 2 runs (5 atoms, 54 k-points): 14 s (bands at 100 k-points) and 15 s (bands at 115 k-points) on 16 vCPUs (AMD EPYC).", "Gaussian-process model of a hybrid's correction to the bands, 3 runs: 1 to 2 s each on 4 vCPUs (Intel Xeon), summing to 5 s.", "HSE06+SOC single point with band energies, 2 runs (5 atoms, 54 k-points, light settings): 1.7 min (bands at 25 k-points) and 1.9 min (bands at 20 k-points) on 16 vCPUs (AMD EPYC).", "BoltzTraP2, band interpolation and Boltzmann transport (5 atoms, 8 bands, 230 irreducible k-points): 12 s on 4 vCPUs (Intel Xeon).", "BoltzTraP2, band interpolation and search for valleys (5 atoms, 8 bands, 230 irreducible k-points): 12 s on 4 vCPUs (Intel Xeon).", "Together these used 73 vCPU-minutes."]}}